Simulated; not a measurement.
{"formula": "PrNi3In6", "space_group": "Pmmn", "property": "Bader charges", "method": {"name": "r²SCAN, with Bader's analysis of the density", "program": "our DFT code", "known_error": "In our tests on ten compounds of lanthanides with 4f in the core, our DFT code's charge on the lanthanide was 0.03 to 0.08 e higher than VASP's, and no other element's differed by more."}, "notes": ["Sites are numbered by element in the order of the structure's list, and are given only where an element's atoms differ by 0.05 e or more.", "A Bader charge is not an oxidation state: in a salt it's usually smaller, and in an alloy it also counts how the atoms share the space.", "Our own script averages the atoms' charges, and gives any maximum of the density on a bond between two like atoms of a non-metal or metalloid to those atoms.", "Electrons between the atoms, as in an electride, count as an atom's unless the density has a maximum there.", "The remaining notes are on the crystal's structure and ground state.", "Pr is calculated as trivalent, with its 4f electrons held in the core, so their moment and levels are left out. Its PAW file is pslibrary's, regenerated with an added f projector that was set by agreement with VASP."], "structure": {"origin_choice": 2, "cell": {"a": 4.35, "b": 7.569, "c": 12.099}, "sites": [["Pr", "2a", 0.25, 0.25, 0.178], ["Ni", "2b", 0.25, 0.75, 0.0362], ["Ni", "4e", 0.25, 0.5755, 0.4341], ["In", "2a", 0.25, 0.25, 0.4891], ["In", "2b", 0.25, 0.75, 0.2498], ["In", "4e", 0.25, 0.0513, 0.9174], ["In", "4e", 0.25, 0.5449, 0.6603]], "relaxed_in": "r²SCAN", "starting_structure": "a calculated one from the Open Quantum Materials Database"}, "values": {"mean_charges_e": {"Pr": 1.4, "Ni": -0.52, "In": 0.03}, "charges_of_unlike_sites_e": {"Ni1": -0.66, "Ni2": -0.45, "In1": 0.29, "In2": 0.2, "In3": -0.09, "In4": -0.07}, "mean_basin_volumes_Å3": {"Pr": 22.5, "Ni": 15.2, "In": 21.9}}, "ground_state": {"method": "r²SCAN", "program": "our DFT code", "energy_above_hull_meV_per_atom": 9, "magnetic_order_without_4f_moments": "none"}, "run_times": {"this_property": ["Our DFT code, r²SCAN single point with Bader charges (20 atoms, 240 k-points): 43 s on 16 vCPUs (AMD EPYC)."]}}